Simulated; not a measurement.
{"formula": "Y2SiO5", "space_group": "C2/c", "property": "surface energy and band edges", "of": {"face": "(1 1 0)", "termination": "SiO2, with O at 0.25 Å beneath it as cut"}, "method": {"name": "r²SCAN on a slab, with HSE06 for the band edges that are marked so", "program": "dft", "known_error": "In our tests on ten faces, ionisation energies were on average 0.4 eV off in HSE06 and 0.8 in r²SCAN, and up to 1.1 and 1.7 too low (MgO), and seven faces' affinities 0.3 and 0.4 eV off on average, and up to 0.9 and 1.2; the surface energy is untested."}, "notes": ["The band edges are the crystal's own, and leave out the face's states in the gap.", "The cut breaks 8.3 Y–O (2.28 to 2.34 Å) and 2.8 Si–O (1.64 Å) bonds per nm², for the two new faces together.", "The slab is bare and stoichiometric. A learned potential (PET-OMat) chose its cut and starting positions, from which r²SCAN relaxed it, with its middle held. A reconstruction may have been missed.", "The remaining notes are on the crystal's structure and ground state.", "The gap in r²SCAN is typically 20 to 30% too narrow, by our tests."], "values": {"surface_energy_J_per_m2": 1.34, "ionisation_energy_eV": 7.03, "electron_affinity_eV": 1.56, "ionisation_energy_hse06_eV": 7.76, "electron_affinity_hse06_eV": 1.25, "gap_at_face_eV": 4.47, "filled_surface_states_above_valence_top_eV": 0.46, "empty_surface_states_below_conduction_bottom_eV": 0.53, "tensile_surface_stress_averaged_over_directions_N_per_m": 0.9, "outer_atoms_move_out_from_slab_middle_A": {"O": {"least": -0.19, "greatest": 0.13}, "Si": -0.27}}, "structure": {"cell": {"a": 14.434, "b": 6.736, "c": 10.424, "beta": 122.21}, "sites": [["Y", "8f", 0.0366, 0.2446, 0.4652], ["Y", "8f", 0.1415, 0.1237, 0.8351], ["Si", "8f", 0.1814, 0.4094, 0.3076], ["O", "8f", 0.0179, 0.0955, 0.8976], ["O", "8f", 0.0896, 0.4984, 0.1419], ["O", "8f", 0.1191, 0.2131, 0.3203], ["O", "8f", 0.2037, 0.1465, 0.6752], ["O", "8f", 0.2005, 0.4322, 0.9375]], "relaxed_in": "r²SCAN", "starting_structure": "a measured one from the Crystallography Open Database", "slab": {"atoms": 96, "thickness_A": 17.7, "surface_cell": {"a": 7.96, "b": 9.59, "gamma": 107.8}}}, "ground_state": {"method": "r²SCAN", "program": "dft", "energy_above_hull_meV_per_atom": 0, "magnetic_order": "none"}, "run_times": {"this_property": ["The learned potential PET-OMat, first guess at the structure, which DFT may not use (32 atoms): 9 s on 4 vCPUs (AMD EPYC).", "The learned potential PET-OMat, screening and relaxations of candidate slabs, 3 runs (at most 128 atoms): from 2.5 min (1 face) to 12 min (14 faces) on 16 vCPUs (Intel Xeon), summing to 18 min.", "r²SCAN relaxation in a fixed cell, 6 runs (cell with vacuum): from 4.3 min (64 atoms, 9 k-points, 7 steps) to 11 min (128 atoms, 6 k-points, 9 steps) on 16 vCPUs, summing to 45 min.", "r²SCAN single point, 10 runs: from 14 s (64 atoms, 4 k-points, cell with vacuum) to 2.2 min (128 atoms, 6 k-points, cell with vacuum) on 16 vCPUs, summing to 8.3 min.", "r²SCAN single point, 2 runs (32 atoms): 22 s (3×3×3 k-mesh) and 33 s (30 k-points) on 4 vCPUs (Intel Xeon).", "r²SCAN single point with band energies, 3 runs (cell with vacuum): from 3.5 min (96 atoms, 9 k-points, bands at 20 k-points) to 4.5 min (96 atoms, 9 k-points, bands at 17 k-points) on 16 vCPUs, summing to 12 min.", "r²SCAN single point with band energies, 2 runs (32 atoms, bands at 1 k-point): 23 s (16 k-points) and 25 s (18 k-points) on 4 vCPUs (Intel Xeon).", "HSE06 single point with band energies (32 atoms, 16 k-points, bands at 1 k-point): 97 s on 16 vCPUs (AMD EPYC).", "HSE06 single point (96 atoms, 2 k-points, cell with vacuum): 6.3 min on 32 vCPUs (AMD EPYC).", "HSE06 single point, 2 runs (64 atoms, 4 k-points, cell with vacuum): 10 to 37 min each on 16 vCPUs.", "Together these used 39 vCPU-hours.", "These runs were for 3 cuts of its faces together."]}}